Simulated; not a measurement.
{"formula": "CaFeO3", "space_group": "R-3c", "property": "magnetocrystalline anisotropy and orbital moments", "method": {"name": "r²SCAN with spin–orbit coupling, by second variation with a local stand-in for r²SCAN's exchange–correlation kernel in the spins' response", "program": "dft", "known_error": "On 20 ferromagnetic metals in our tests, given their measured structures and orders, it had the measured easy direction for 15 and the anisotropy constant within a factor of two for 10, but another order can reverse its sign."}, "notes": ["The finest k-mesh has 2,744 points, with 70 empty bands and a smearing of 0.1 eV.", "The remaining notes are on the crystal's structure and ground state.", "r²SCAN+U can choose the wrong magnetic order, or give one to a crystal that really has none."], "caution": "The crystal's structure or ground state is in some doubt; see the notes after the results.", "structure": {"cell": {"a": 5.367, "c": 12.894}, "sites": [["Ca", "6a", 0, 0, 0.25], ["Fe", "6b", 0, 0, 0], ["O", "18e", 0.437, 0, 0.25]], "relaxed_in": "r²SCAN+U (U = 2.5 eV on Fe)", "starting_structure": "a calculated one from the Open Quantum Materials Database"}, "values": {"anisotropy_constant_MJ_per_m3": null}, "ground_state": {"method": "r²SCAN+U", "program": "dft", "energy_above_hull_meV_per_atom": 9, "magnetic_order": "ferromagnetic"}, "notes_on_the_results": {"notes": ["None of the figures below is given as a value, since it is an oxide or a halide that comes out as a metal, which is often false and then spoils the anisotropy.", "Spin–orbit coupling is added to the collinear state by second variation. In r²SCAN the spin moments within atomic spheres are Fe 3.21, O 0.14 μB. This calculation leaves out the U, so its moments and gap differ from the ground state's. The net spin moment gives μ₀M = 0.86 T.", "The spins come out lying in the plane at right angles to c. Along c they cost 0.0222 meV per magnetic atom more, so K = −0.066 MJ/m³, to within about 0.003 from the k-points and their smearing.", "Orbital moments within atomic spheres, in second variation, with the spins along c and then along a, and positive where parallel to the atom's spin: Fe 0.009 and 0.011; O 0.002 and 0.002 μB.", "The remaining notes are on the crystal's structure and ground state.", "The crystal lies 9 meV per atom above another structure of this formula, one from the Materials Project in space group Pnma.", "The Fe ions lie on a symmetry axis and, by a rough count from the net moment, may have their d level partly filled, and no run started from a Jahn–Teller distortion that alternates from ion to ion. So r²SCAN+U could have missed a gap that needs such a distortion, or an order of the orbitals or charges.", "The crystal comes out as a metal with its U, which suits insulators: a U favours moments, and an order of charges or orbitals that would open a gap can be missed."]}, "run_times": {"this_property": ["r²SCAN single point with force-theorem magnetic anisotropy (10 atoms, 7×7×7 k-mesh, spin-polarised): 22 s on 4 vCPUs (AMD EPYC).", "r²SCAN single point with force-theorem magnetic anisotropy (10 atoms, 7×7×7 k-mesh, 14×14×14 k-mesh for the non-self-consistent bands, spin-polarised): 54 s on 16 vCPUs (Intel Xeon).", "pymatgen, Ewald sums of magnetic dipoles: 1 s on 4 vCPUs (Intel Xeon).", "Together these used 16 vCPU-minutes."]}}